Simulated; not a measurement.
{"formula": "BaAgS5", "space_group": "C2/c", "property": "orbital make-up of the electronic states", "method": {"name": "r²SCAN+rVV10, with Löwdin's projections of the states", "program": "our DFT code", "known_error": "In our tests on 61 crystals, our DFT code and VASP agreed within 0.05 eV on a centre and 1 point on a share nine times in ten, but another choice of orbitals often changes a share by 10 to 60% of itself, and typically moves a centre by 0.1 eV, or by 0.3 for an early metal's d and 0.7 for a metal's p."}, "notes": ["Our DFT code projects the states on free atoms' orbitals, made orthogonal by Löwdin's method, and our own script averages over energy, so counts and shares are approximate.", "A shell's centre is the mean energy of the middle 80% of its filled states, over all its element's atoms, and its marks are the means around their 10% and 90% points. Its count includes its share of the bonds, so a formally empty shell has one too.", "Energies are from the Fermi level, and states are counted down to −12 eV, or −17 for Ba 5p and S 3p. A shell may have gaps between its marks, so its centre is a mean and needn't be a level. Weight in a distant band can pull a mark far out, and the centre too.", "Densities of states are of both spins, and are converged to about 5%, except beside narrow peaks and in dips. Those at the Fermi level are averaged over about 0.1 eV, so beside a steep edge they take in its tail.", "The rest of the states lies in shells that aren't named, such as most elements' outer s, or in no orbital, as between the atoms. Most metals' empty p shells aren't projected on, so their neighbours' counts and shares take in part of that weight.", "The empty d shell of Ba is projected on for the shares, and not for the counts.", "The d shell of Ba is wide enough to take in part of the neighbours' states, so its weight at the Fermi level can be too high.", "These states are calculated without spin–orbit coupling, which would split Ba 5p.", "The remaining notes are on the crystal's structure and ground state.", "r²SCAN+rVV10 puts Cu's and Ag's filled d levels too high, so such a compound's gap is typically 0.6 to 1.1 eV too narrow, and can close."], "values": {"filled_shells": {"Ag 4d": {"electrons_per_atom": 9.8, "centre_eV": -4.08, "lower_mark_eV": -5.5, "upper_mark_eV": -2.7}, "Ba 5p": {"electrons_per_atom": 6.0, "centre_eV": -12.76, "lower_mark_eV": -13.1, "upper_mark_eV": -12.1}, "S 3p": {"electrons_per_atom": 4.4, "centre_eV": -3.5, "lower_mark_eV": -7.4, "upper_mark_eV": -0.9}}, "states_at_the_fermi_level_per_eV_per_atom": 0.15, "mean_states_per_eV_per_atom_in_ranges_from_the_fermi_level": {"−1.5 to 0 eV": 0.48, "−0.3 to 0 eV": 0.21, "0 to 0.3 eV": 0.3, "0 to 1.5 eV": 0.096}, "shares_at_the_fermi_level_percent": {"S 3p": 86, "Ag 4d": 5, "Ba 5d": 3, "the rest": 6}, "states_at_the_fermi_level_per_eV_per_atom_of_its_element": {"Ag 4d": 0.057, "Ba 5d": 0.027, "S 3p": 0.18}}, "structure": {"cell": {"a": 8.508, "b": 7.474, "c": 11.29, "beta": 109.5}, "sites": [["Ag", "4c", 0.25, 0.25, 0], ["Ba", "4e", 0, 0.15, 0.25], ["S", "4e", 0, 0.674, 0.25], ["S", "8f", 0.1104, 0.4793, 0.6524], ["S", "8f", 0.1282, 0.022, 0.5378]], "relaxed_in": "r²SCAN+rVV10", "starting_structure": "a calculated one from the Alexandria database"}, "ground_state": {"method": "r²SCAN+rVV10", "program": "our DFT code", "energy_above_hull_meV_per_atom": 113, "magnetic_order": "none"}, "notes_on_the_results": {"notes": ["Within 1.5 eV of the Fermi level the density of states, per eV and atom and averaged over about 0.1 eV, is highest (0.71) at −0.75 eV. Unaveraged, it is under 0.002, as in a gap or a very light band, from about +0.59 to +1.64 eV."]}, "run_times": {"this_property": ["Our DFT code, r²SCAN+rVV10 single point with density of states, 2 runs (14 atoms, 196 k-points, 1,008-point k-mesh for the density of states): 41 to 42 s each on 16 vCPUs (AMD EPYC).", "Of these, the runs added for the analysis of the shells (methods run: r²SCAN+rVV10) used 11 vCPU-minutes.", "Of these, the runs added for the analysis of the Fermi level (methods run: r²SCAN+rVV10) used 11 vCPU-minutes.", "A calculation may also rest on runs that weren't added for it."]}}